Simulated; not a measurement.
{"material": "amorphous Hf₀.₉Al₀.₁O₁.₆₇N₀.₁₉ on GaN", "family": "amorphous insulators on GaN and silicon carbide", "design": {"channel": "GaN", "host": "Hf", "guest": "Al", "share": 0.1, "nitrogen": 0.1}, "what": "one cell of amorphous Hf₀.₉Al₀.₁O₁.₆₇N₀.₁₉", "formula": "Al4Hf32N6O61", "method": "Quenched from the melt with the learned potential PET-MAD, which also gave the vibrations, and relaxed with its cell in r²SCAN (our DFT code). The gap with vibrations is from one snapshot, so its difference from the gap at rest is noisy. A gap is at Γ. It passes over one filled level for every 20 anions, and up to as many empty ones that are spread over fewer than ten atoms. The optical permittivity is from r²SCAN in VASP.", "check_against_measurements": {"summary": "Barriers for holes were compared with 18 photoemission values from three groups, mostly of simple oxides on GaN. A change of insulator within one group's values was 0.63 eV off, against 1.03 eV for predicting no change, but among the metal oxides alone it was hardly better than predicting no change. Barriers for electrons failed the same check (1.6 eV off, no better than no change), and oxynitrides, the interface's own dipole and the other properties are unchecked.", "properties": {"barrier for holes": {"bar": "missed, with an error in a change of 0.63 eV, where 0.5 was allowed and predicting no change gives 1.03", "least_change_taken_as_resolved": "0.65 eV"}}, "failed": {"barrier for electrons": "an error in a change of 1.63 eV, against a bar of 0.50 and 1.60 for predicting no change"}}, "known_limit": "Against 12 measured cases on GaN and SiC, ten of this method's conduction edges were within about 0.8 eV, as often high as low. MgO's was about 3 eV too low, and that of an oxide of Al and Ti 1.5 eV too high. So a change in the barrier for electrons between insulators was no better than predicting none.", "caveats": ["By our own rule, a cell is partly crystallised if its cations' strongest Bragg peak is over half a perfect crystal's. Glassy ones have 0.15 to 0.4 of it, and some lie between.", "The hybrid's gaps of these glasses can miss those of real films by about 2 eV either way. Silica's is 9.9 eV against a measured 8.9 (Afanas'ev and Stesmans, 2000), and MgO's barriers on GaN are 2.3 eV for holes and 0.1 for electrons, against a measured 1.2 and 2.8 (Supardan and colleagues, 2019)."], "quench_ps": 14.7, "partly_crystallised": false, "density_g_cm3": 8.683, "optical_permittivity_zz": 4.261, "gap_ev": {"r2scan": 4.301, "hse06": 5.223, "dielectric_dependent_pbe0": 5.847, "dielectric_dependent_pbe0_with_vibrations": 5.669}, "cations": {"Al": {"anions_around": 4.75, "median_bond_angstrom": 1.849}, "Hf": {"anions_around": 6.156, "median_bond_angstrom": 2.104}}, "largest_force_left_ev_angstrom": 0.031, "structure_from_learned_potential": {"lattice_angstrom": [[10.925, 0.0, 0.0], [0.0, 10.925, 0.0], [0.0, 0.0, 10.925]], "sites_fractional": [["O", 0.578, 0.0174, 0.5833], ["O", 0.2276, 0.6229, 0.6029], ["O", 0.0959, 0.1602, 0.5377], ["O", 0.4279, 0.7344, 0.6468], ["Hf", 0.0114, 0.055, 0.6816], ["Hf", 0.3775, 0.587, 0.2607], ["N", 0.9703, 0.2783, 0.278], ["Hf", 0.6, 0.6903, 0.7212], ["O", 0.5432, 0.8912, 0.3202], ["O", 0.9198, 0.2729, 0.9864], ["Hf", 0.4857, 0.9011, 0.9256], ["O", 0.1998, 0.7355, 0.8174], ["Hf", 0.4966, 0.5463, 0.9934], ["O", 0.0701, 0.4078, 0.5057], ["O", 0.208, 0.2235, 0.9882], ["Hf", 0.6985, 0.8529, 0.1933], ["Hf", 0.147, 0.8546, 0.245], ["Hf", 0.9103, 0.0988, 0.2852], ["O", 0.0017, 0.2454, 0.7278], ["Hf", 0.9623, 0.8891, 0.985], ["O", 0.9697, 0.73, 0.8847], ["Hf", 0.1312, 0.3726, 0.3183], ["Hf", 0.5494, 0.2633, 0.9004], ["Al", 0.6926, 0.5444, 0.1867], ["O", 0.1733, 0.4243, 0.7817], ["O", 0.4575, 0.4083, 0.2811], ["O", 0.1646, 0.7672, 0.403], ["O", 0.7944, 0.7898, 0.037], ["N", 0.8527, 0.9583, 0.6489], ["N", 0.9672, 0.5224, 0.3216], ["Hf", 0.8495, 0.781, 0.5945], ["N", 0.0571, 0.9978, 0.8526], ["O", 0.2257, 0.5296, 0.3468], ["Hf", 0.4113, 0.2897, 0.415], ["N", 0.5748, 0.9279, 0.0833], ["O", 0.929, 0.0342, 0.1112], ["O", 0.3491, 0.9925, 0.0208], ["O", 0.7587, 0.1894, 0.161], ["O", 0.5294, 0.5276, 0.6418], ["O", 0.9837, 0.7796, 0.1923], ["Hf", 0.602, 0.2817, 0.1952], ["Hf", 0.8628, 0.3807, 0.4142], ["Hf", 0.2295, 0.3991, 0.9676], ["Al", 0.3813, 0.566, 0.5709], ["O", 0.3333, 0.4051, 0.5464], ["O", 0.4984, 0.192, 0.0707], ["O", 0.7634, 0.9797, 0.3156], ["Hf", 0.4991, 0.8212, 0.4797], ["O", 0.8234, 0.5333, 0.0814], ["Hf", 0.2138, 0.0459, 0.4478], ["Hf", 0.4465, 0.0252, 0.182], ["O", 0.4113, 0.4011, 0.9106], ["O", 0.4935, 0.2549, 0.7205], ["O", 0.8068, 0.1918, 0.4221], ["O", 0.1182, 0.4037, 0.1306], ["O", 0.4146, 0.7231, 0.9424], ["O", 0.7439, 0.6821, 0.262], ["O", 0.1326, 0.9383, 0.594], ["Hf", 0.2187, 0.0651, 0.9047], ["Hf", 0.2398, 0.7096, 0.0051], ["O", 0.9187, 0.4925, 0.8387], ["O", 0.5822, 0.2705, 0.4917], ["O", 0.7499, 0.2037, 0.6869], ["Al", 0.826, 0.1312, 0.0205], ["O", 0.2461, 0.2343, 0.3394], ["O", 0.1317, 0.5675, 0.9645], ["O", 0.5298, 0.0739, 0.8429], ["O", 0.7914, 0.4266, 0.5735], ["Hf", 0.0829, 0.6178, 0.466], ["Hf", 0.9381, 0.3882, 0.1291], ["O", 0.2882, 0.7372, 0.188], ["O", 0.8202, 0.0009, 0.9108], ["O", 0.7281, 0.4157, 0.2829], ["O", 0.5449, 0.6161, 0.1626], ["O", 0.722, 0.1957, 0.9122], ["O", 0.338, 0.941, 0.7819], ["Hf", 0.4201, 0.0826, 0.6797], ["O", 0.0599, 0.004, 0.3371], ["O", 0.2543, 0.1636, 0.7493], ["Hf", 0.176, 0.3013, 0.634], ["O", 0.3272, 0.5349, 0.0788], ["Hf", 0.2527, 0.8131, 0.6609], ["O", 0.1437, 0.8646, 0.047], ["O", 0.0057, 0.6735, 0.6335], ["O", 0.435, 0.6509, 0.4286], ["O", 0.782, 0.6769, 0.7328], ["O", 0.6726, 0.3962, 0.8186], ["Hf", 0.0772, 0.5914, 0.7852], ["Hf", 0.6507, 0.0963, 0.4321], ["Hf", 0.7155, 0.0346, 0.7637], ["Hf", 0.852, 0.3159, 0.8126], ["O", 0.9207, 0.735, 0.4331], ["Al", 0.9043, 0.6746, 0.2842], ["O", 0.2913, 0.981, 0.2821], ["O", 0.6607, 0.7663, 0.5515], ["O", 0.3551, 0.9303, 0.5331], ["O", 0.3369, 0.1632, 0.5349], ["O", 0.6114, 0.864, 0.7904], ["Hf", 0.8158, 0.6384, 0.9216], ["O", 0.6279, 0.63, 0.8973], ["Hf", 0.6303, 0.3669, 0.6405], ["N", 0.5192, 0.1502, 0.3091], ["O", 0.6098, 0.414, 0.0619]]}, "structure_after_r2scan": {"lattice_angstrom": [[11.114, -0.015, 0.09], [-0.015, 10.634, -0.14], [0.09, -0.14, 11.135]], "sites_fractional": [["O", 0.5758, 0.0104, 0.5721], ["O", 0.2394, 0.6339, 0.5873], ["O", 0.1047, 0.1635, 0.5478], ["O", 0.4351, 0.7322, 0.6528], ["Hf", 0.0138, 0.0534, 0.6846], ["Hf", 0.3736, 0.5948, 0.2643], ["N", 0.9666, 0.2765, 0.2703], ["Hf", 0.6067, 0.6795, 0.7222], ["O", 0.555, 0.8988, 0.3405], ["O", 0.9151, 0.277, 0.9963], ["Hf", 0.4847, 0.9029, 0.9229], ["O", 0.1995, 0.7277, 0.8191], ["Hf", 0.4951, 0.5576, 0.9986], ["O", 0.0957, 0.414, 0.5079], ["O", 0.2097, 0.224, 0.9847], ["Hf", 0.6817, 0.8406, 0.1914], ["Hf", 0.1427, 0.8559, 0.2438], ["Hf", 0.9107, 0.0912, 0.2819], ["O", 0.9782, 0.232, 0.7403], ["Hf", 0.9644, 0.8958, 0.9808], ["O", 0.9657, 0.7275, 0.8895], ["Hf", 0.1285, 0.3661, 0.3221], ["Hf", 0.5484, 0.2677, 0.8922], ["Al", 0.6888, 0.5446, 0.1819], ["O", 0.1775, 0.4234, 0.78], ["O", 0.4552, 0.4149, 0.2782], ["O", 0.1617, 0.771, 0.3965], ["O", 0.7903, 0.7953, 0.0416], ["N", 0.857, 0.9519, 0.6563], ["N", 0.9649, 0.5155, 0.3182], ["Hf", 0.853, 0.7693, 0.6024], ["N", 0.0624, 0.9915, 0.8492], ["O", 0.2242, 0.5304, 0.3395], ["Hf", 0.415, 0.2899, 0.4063], ["N", 0.555, 0.9219, 0.089], ["O", 0.9336, 0.0406, 0.1074], ["O", 0.3435, 0.9935, 0.0135], ["O", 0.7468, 0.1784, 0.1632], ["O", 0.536, 0.5234, 0.6338], ["O", 0.9852, 0.7752, 0.2009], ["Hf", 0.5981, 0.2803, 0.1837], ["Hf", 0.8419, 0.3768, 0.3962], ["Hf", 0.2351, 0.4015, 0.9679], ["Al", 0.3926, 0.5741, 0.5672], ["O", 0.3442, 0.4111, 0.5425], ["O", 0.4897, 0.1985, 0.0618], ["O", 0.7655, 0.9681, 0.2995], ["Hf", 0.5097, 0.8264, 0.4947], ["O", 0.8231, 0.5342, 0.0817], ["Hf", 0.2147, 0.0393, 0.4533], ["Hf", 0.4297, 0.0338, 0.1712], ["O", 0.4149, 0.4078, 0.9108], ["O", 0.4896, 0.2601, 0.717], ["O", 0.7997, 0.1825, 0.4134], ["O", 0.1302, 0.4002, 0.1353], ["O", 0.4092, 0.7255, 0.9403], ["O", 0.7467, 0.6781, 0.2668], ["O", 0.1356, 0.9317, 0.5959], ["Hf", 0.221, 0.0638, 0.896], ["Hf", 0.2376, 0.7111, 0.0057], ["O", 0.9164, 0.4898, 0.8466], ["O", 0.5778, 0.2603, 0.4891], ["O", 0.7363, 0.2004, 0.6954], ["Al", 0.8232, 0.1357, 0.0263], ["O", 0.2491, 0.2337, 0.3431], ["O", 0.1279, 0.5639, 0.9705], ["O", 0.5307, 0.0765, 0.8368], ["O", 0.7863, 0.4273, 0.558], ["Hf", 0.0888, 0.6184, 0.4679], ["Hf", 0.9539, 0.4018, 0.1311], ["O", 0.2864, 0.7434, 0.1843], ["O", 0.8237, 0.0073, 0.9106], ["O", 0.7135, 0.416, 0.2795], ["O", 0.5487, 0.6376, 0.1641], ["O", 0.716, 0.2032, 0.9252], ["O", 0.3439, 0.9414, 0.7825], ["Hf", 0.4228, 0.085, 0.6756], ["O", 0.0611, 0.0096, 0.3409], ["O", 0.2581, 0.1635, 0.7463], ["Hf", 0.2016, 0.3092, 0.6241], ["O", 0.3285, 0.5389, 0.0807], ["Hf", 0.2557, 0.8115, 0.667], ["O", 0.1378, 0.8657, 0.0475], ["O", 0.0128, 0.6655, 0.6389], ["O", 0.4394, 0.6558, 0.4272], ["O", 0.785, 0.6687, 0.7401], ["O", 0.6703, 0.4023, 0.8131], ["Hf", 0.0701, 0.5869, 0.7934], ["Hf", 0.642, 0.0825, 0.4123], ["Hf", 0.7196, 0.0271, 0.7664], ["Hf", 0.8443, 0.3139, 0.8271], ["O", 0.9246, 0.7292, 0.4423], ["Al", 0.9031, 0.6753, 0.2931], ["O", 0.2905, 0.9837, 0.2847], ["O", 0.6684, 0.7586, 0.5607], ["O", 0.3553, 0.9275, 0.5382], ["O", 0.3379, 0.167, 0.534], ["O", 0.6133, 0.8627, 0.7916], ["Hf", 0.8104, 0.639, 0.9277], ["O", 0.6259, 0.6381, 0.9015], ["Hf", 0.6361, 0.3572, 0.6346], ["N", 0.5153, 0.1533, 0.2983], ["O", 0.609, 0.4277, 0.0659]]}, "run_times": ["r²SCAN and HSE06 on the channel's crystal in our DFT code (4 atoms): 11 s on 16 vCPUs (Intel Xeon).", "melt, quench and vibrations of the glass with PET-MAD, 6 runs (103 atoms): 1,560 to 2,195 s each on 4 vCPUs (AMD EPYC).", "r²SCAN relaxation of the glass in our DFT code, 6 runs (103 atoms): 261 to 811 s each on 16 vCPUs (Intel Xeon).", "levels of the glass in our DFT code, once with HSE06 and twice with dielectric-dependent PBE0, 6 runs (103 atoms): 676 to 2,539 s each on 16 vCPUs (Intel Xeon).", "melt and quench of the insulator on the channel with PET-MAD, 10 runs (285 atoms): 1,154 to 3,133 s each on 16 vCPUs (AMD EPYC).", "r²SCAN relaxation of the stack in our DFT code, 10 runs (375 atoms): 382 to 754 s each on 16 vCPUs (Intel Xeon)."]}